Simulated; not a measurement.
{"formula": "Ta2NbO7F", "space_group": "Cmmm", "property": "Seebeck coefficient against doping and temperature", "of": {"carriers": "holes"}, "method": {"name": "Boltzmann equation at a constant relaxation time, on r²SCAN's bands with spin–orbit coupling", "program": "The DFT code and BoltzTraP2 26.3.1", "known_error": "In our only tests with gaps over 1 eV in r²SCAN, on three oxides and TiCoSb, whose gaps reach 2.2 eV, it fell short of all 14 measured coefficients, typically by a third."}, "notes": ["BoltzTraP2 interpolated the bands from 374 k-points that symmetry leaves distinct, and misses further points near the edges by about 1 meV.", "Each mass is that of one parabolic band with as many holes and the same conductivity or Seebeck coefficient.", "The values without an axis are for grains of all orientations side by side.", "While one sign of carrier conducts, the coefficient depends on how the relaxation time changes with energy, and not on its length. The second set of values has scattering in proportion to the density of states, which in doped crystals missed measurements by more, nearly always falling short, and sometimes had the wrong sign.", "Doping only moves the Fermi level in the static crystal's bands, which is crude at 10²¹ per cm³. Phonon drag and polarons are left out, and whether the crystal can be so doped or so heated isn't calculated.", "The remaining notes are on the crystal's structure and ground state.", "The gap in r²SCAN is typically 20 to 30% too narrow, by our tests."], "caution": "Some of these results are doubtful; see the notes after them.", "values": {"net_doping_per_cm3": [1e+18, 1e+19, 1e+20, 1e+21], "seebeck_coefficient_microvolt_per_K": {"300 K": [682, 484, 291, 112], "600 K": [759, 560, 363, 170], "900 K": [803, 604, 406, 212]}, "seebeck_coefficient_with_scattering_by_density_of_states_microvolt_per_K": {"300 K": [586, 390, 210, 94], "600 K": [718, 520, 326, 155], "900 K": [776, 577, 380, 193]}, "seebeck_coefficient_by_axis_microvolt_per_K": {"a": {"300 K": [667, 469, 276, 95], "600 K": [734, 536, 338, 143], "900 K": [781, 583, 385, 193]}, "b": {"300 K": [666, 468, 273, 84], "600 K": [736, 538, 340, 150], "900 K": [795, 597, 400, 213]}, "c": {"300 K": [695, 497, 304, 127], "600 K": [775, 577, 379, 184], "900 K": [813, 614, 416, 219]}}, "conductivity_over_relaxation_time_1e18_per_ohm_m_s": {"300 K": [0.013, 0.13, 1.3, 12], "600 K": [0.011, 0.11, 1.1, 10], "900 K": [0.01, 0.1, 1.0, 10]}, "conductivity_over_relaxation_time_by_axis_1e18_per_ohm_m_s": {"a": {"300 K": [0.013, 0.13, 1.3, 11], "600 K": [0.0099, 0.099, 0.97, 8.4], "900 K": [0.0082, 0.081, 0.81, 7.3]}, "b": {"300 K": [0.0051, 0.051, 0.5, 4.0], "600 K": [0.0037, 0.037, 0.37, 3.1], "900 K": [0.0032, 0.032, 0.32, 2.9]}, "c": {"300 K": [0.02, 0.2, 2.0, 20], "600 K": [0.02, 0.2, 2.0, 20], "900 K": [0.02, 0.2, 2.0, 20]}}, "fermi_level_below_the_valence_band_top_eV": {"300 K": [-0.13, -0.07, -0.01, 0.08], "600 K": [-0.33, -0.21, -0.09, 0.05], "900 K": [-0.54, -0.36, -0.18, 0.02]}, "conductivity_mass_in_electron_masses": {"300 K": [2.2, 2.2, 2.2, 2.4], "600 K": [2.5, 2.5, 2.5, 2.7], "900 K": [2.7, 2.7, 2.7, 2.8]}, "seebeck_mass_in_electron_masses": {"300 K": [4.3, 4.3, 4.4, 4.1], "600 K": [3.9, 3.9, 3.9, 3.7], "900 K": [3.7, 3.7, 3.6, 3.6]}, "highest_power_factor_over_relaxation_time_1e10_W_per_m_K2_s": {"300 K": 16, "600 K": 30, "900 K": 45}, "doping_at_that_power_factor_per_cm3": {"300 K": 5e+20, "600 K": 1e+21, "900 K": 1e+21}, "seebeck_coefficient_at_that_power_factor_microvolt_per_K": {"300 K": 158, "600 K": 170, "900 K": 212}, "gap_of_these_bands_eV": 2.27}, "structure": {"cell": {"a": 6.445, "b": 10.713, "c": 3.842}, "sites": [["Ta", "4i", 0, 0.3019, 0], ["Nb", "2a", 0, 0, 0], ["O", "2d", 0, 0, 0.5], ["O", "4j", 0, 0.3147, 0.5], ["O", "8p", 0.1913, 0.1464, 0], ["F", "2b", 0.5, 0, 0]], "relaxed_in": "r²SCAN", "starting_structure": "a calculated one, made by putting other elements into a structure from the Materials Project or the Crystallography Open Database and relaxing it with the learned potential PET-OMat"}, "ground_state": {"method": "r²SCAN", "program": "dft", "energy_above_hull_meV_per_atom": 11, "magnetic_order": "none"}, "notes_on_the_results": {"notes": ["The bands have a gap of 2.27 eV, against a gap of 2.28 eV without spin–orbit coupling.", "Within 0.3 eV of their top, the valence bands have maxima at the zone-boundary point k = (0, 1, 0.5) (one valley), at a point near k = (0.33, 0, 0.5) (2 valleys, 0.03 eV lower), at a point near k = (0, 0.25, 0.5) (2 valleys, 0.20 eV lower) and at a point near k = (0.67, 0, 0.5) (2 valleys, 0.26 eV lower). Here k is in the reciprocal axes of the conventional cell. Valleys with a barrier of under 15 meV between them count as one.", "The highest power factor is sought among the dopings of 10¹⁷ to 10²¹ per cm³ that give the coefficient the carriers' own sign, and leave the Fermi level within 0.5 eV of the gap. At 600 and 900 K it is still rising at one of those limits."]}, "run_times": {"this_property": ["r²SCAN+SOC single point with band energies, 3 runs (11 atoms, 72 k-points): from 10 s (bands at 60 k-points) to 29 s (bands at 216 k-points) on 16 vCPUs (Intel Xeon), summing to 53 s.", "BoltzTraP2, band interpolation and Boltzmann transport (11 atoms, 10 bands, 374 irreducible k-points): 8 s on 4 vCPUs (Intel Xeon).", "BoltzTraP2, band interpolation and search for valleys (11 atoms, 10 bands, 374 irreducible k-points): 4 s on 4 vCPUs (Intel Xeon).", "Together these used 15 vCPU-minutes."]}}